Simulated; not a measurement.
{"material": "amorphous Ni₄₈Zr₂₇P₂₅", "nominal_atomic_percent": {"Ni": 48.0, "P": 25.0, "Zr": 27.0}, "how_its_cells_were_made": "The learned potential PET-MAD-S 1.6 cooled 6 melts of about 100 atoms (starting temperature 2000 to 2300 K) at 22 to 25 K/ps, with its pressure corrected to DFT's, to 45% of their starting temperature, and then to 300 K in a few ps. VASP, in r²SCAN at one k-point, without spin, then relaxed each glass's atoms and volume at 0 K. So fast a quench leaves more disorder than a real glass has, and the composition may really crystallise or unmix.", "cell": "Number 6 of 6. One cell's values scatter about the glass's.", "atoms_in_the_cell": {"Ni": 50, "P": 26, "Zr": 28}, "structure": {"method": "A learned potential's quench, relaxed in r²SCAN by VASP.", "cubic_cell_side_angstrom": 11.354, "positions_angstrom": {"Ni": [[1.17, 3.58, 0.31], [1.67, 1.56, 10.0], [10.97, 0.92, 9.08], [9.06, 3.65, 5.1], [10.13, 7.88, 5.71], [1.94, 4.93, 5.67], [5.5, 10.42, 1.09], [2.63, 5.84, 0.79], [8.82, 10.33, 8.66], [2.31, 8.14, 11.27], [9.19, 8.62, 2.68], [10.23, 6.29, 1.82], [9.14, 10.18, 4.79], [2.0, 9.15, 6.27], [3.24, 5.92, 3.47], [1.15, 11.23, 2.01], [10.46, 3.4, 10.2], [2.28, 6.27, 9.55], [3.05, 8.7, 4.0], [3.82, 3.95, 8.1], [4.86, 9.03, 5.8], [10.83, 0.44, 5.46], [6.76, 2.37, 5.09], [4.14, 10.82, 7.18], [6.12, 4.71, 7.88], [5.23, 10.94, 9.82], [4.02, 1.82, 10.45], [8.78, 1.58, 9.91], [3.0, 3.15, 4.09], [5.9, 5.9, 3.35], [1.36, 2.32, 2.49], [7.11, 7.5, 10.73], [1.26, 7.37, 2.18], [8.99, 1.33, 4.06], [10.25, 3.06, 2.86], [4.28, 1.23, 5.32], [10.79, 5.48, 5.07], [8.71, 2.95, 0.64], [1.16, 7.19, 4.76], [1.2, 10.36, 9.75], [9.54, 3.39, 7.76], [8.35, 5.38, 0.64], [5.45, 6.94, 7.11], [7.38, 7.17, 1.94], [3.09, 4.1, 10.42], [1.75, 0.84, 4.39], [8.71, 6.13, 3.93], [7.03, 4.98, 5.3], [9.87, 10.92, 2.41], [3.2, 7.09, 5.96]], "P": [[2.27, 9.3, 2.06], [3.24, 0.2, 9.06], [10.79, 1.75, 7.19], [5.21, 8.85, 10.67], [8.42, 1.15, 1.77], [10.42, 4.17, 1.02], [4.71, 7.29, 4.47], [6.79, 9.18, 2.38], [10.68, 7.27, 3.63], [5.24, 3.55, 9.87], [8.67, 9.2, 6.71], [5.22, 2.42, 3.5], [2.44, 1.79, 0.71], [7.51, 3.38, 6.88], [11.15, 1.06, 3.37], [2.89, 2.88, 6.39], [9.03, 7.62, 0.5], [7.02, 6.63, 8.68], [6.2, 5.48, 1.14], [10.3, 5.22, 8.81], [3.11, 10.6, 5.15], [5.99, 11.04, 5.97], [10.35, 10.54, 10.15], [7.19, 0.32, 9.23], [0.82, 8.17, 9.5], [3.45, 6.05, 7.76]], "Zr": [[5.43, 1.74, 7.85], [0.24, 6.01, 10.96], [6.82, 0.07, 3.5], [0.31, 3.04, 5.19], [10.89, 1.31, 0.46], [11.22, 9.08, 0.76], [8.71, 5.89, 6.79], [4.66, 4.6, 5.44], [3.25, 8.74, 8.58], [4.04, 3.96, 1.67], [3.68, 0.43, 2.72], [9.45, 7.75, 9.27], [3.15, 10.64, 0.08], [7.2, 8.1, 4.73], [11.14, 9.81, 7.42], [6.37, 1.56, 0.17], [0.69, 6.65, 7.26], [1.03, 4.89, 2.84], [4.48, 7.71, 1.72], [8.38, 0.77, 6.66], [4.8, 6.15, 10.14], [8.11, 10.19, 0.17], [1.14, 3.66, 8.47], [7.55, 3.73, 2.9], [6.45, 9.21, 8.14], [0.4, 9.72, 4.09], [7.84, 4.15, 9.8], [1.78, 0.67, 7.05]]}}, "density": {"method": "The volume that VASP's r²SCAN gave after the learned potential's quench.", "known_error": "Against 31 measured amorphous metals it was 3% high on average, and its root-mean-square error in a change was 9%.", "g_per_cm3": 7.14}, "resistivity": {"method": "Calculated by the Kubo–Greenwood formula, in r²SCAN without spin, by our plane-wave PAW DFT code, at 500 eV on a shifted 3×3×3 mesh. The formula's delta function is broadened to a half-width of 0.1 eV at 1/e of its height. The conductivity is averaged over the axes. The structure is VASP's relaxed one, with no thermal motion, so the temperature enters only by the Fermi function. Spin–orbit coupling, localisation beyond the cell, and a real sample's impurities, voids and surfaces are left out.", "known_error": "It narrowly missed our bar on 93 measured amorphous metals with under 40% of Mn, Fe and Co. It was about 10% low on average, and the root-mean-square error of the logarithm was 26% (32% among films), against 53% for one constant. By a split made afterwards, the 71 that are based on transition metals give 21% against 28%, with 83% of clearly different pairs in the right order, where our bar is 85%. All ten that measure over 300 µΩ cm came out at 0.4 to 0.7 of that. Only one of the 93 held nitrogen, and none was a boride or phosphide of an early transition metal.", "at_300_k_microohm_cm": 244.0, "at_other_broadenings_microohm_cm": {"0.05 eV": 245.0, "0.2 eV": 235.0, "0.4 eV": 218.0}, "notes_on_the_results": {"cautions": ["The ten checked alloys that were calculated at over 200 µΩ cm came out at 0.5 to 1.4 of their measured values, and mostly too low."]}}, "density_of_states": {"method": "Our sums over the same levels, in r²SCAN without spin, by our plane-wave PAW DFT code, each broadened by exp(−x²/s²) with s = 0.15 eV, and counting both spins.", "known_error": "It wasn't checked against measurements. A measured Sommerfeld coefficient is larger than the bare one, by the electrons' coupling to vibrations and spins.", "at_the_fermi_level_per_ev_and_atom": 0.5}, "run_times": ["r²SCAN ground state and Kubo–Greenwood sums in our DFT code (104 atoms): 248 s on 16 vCPUs (AMD EPYC)."]}